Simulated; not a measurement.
{"material": "amorphous Y₂O₃", "defect": "interstitial O", "method": "These results are calculated by density functional theory, in the hybrid HSE06 unless a key names another functional. The film is modelled by 6 periodic cells, with no surface, which were chosen from 12 for a low energy and a wide gap. First the learned potential PET-MAD-S 1.6 quenched them from the melt at about 600 K/ps, with springs to keep hot anions from pairing. r²SCAN then aged each by keeping whichever of over 100 local disturbances lowered it, and r²SCAN+rVV10 relaxed it to zero stress. Plain r²SCAN then relaxed its atoms once more. Each site is a random hollow of a cell. The film only relaxes about the defect, and isn't melted or annealed with it. The search can move the defect by a bond or more, and to another place at each charge. Our plane-wave PAW DFT code relaxed each charge at fixed volume and spin, first in r²SCAN (500 eV) from distorted starts and from the neighbouring charges' structures, and then in HSE06 (450 eV) from the best of those, at the k-point (¼, ¼, ¼), with Γ too for the band edges. Spin–orbit coupling and zero-point motion are left out. Charged cells have Kumagai and Oba's correction, and vertical levels that of Gake et al., both in our own code, with the film's dielectric constants from perturbation theory in r²SCAN, at Γ in one to three of its cells.", "known_error": "In our tests, mostly on vacancies, H and main-group guests in oxides and nitrides, a site's thermodynamic level in HSE06 moved by 0.05 eV in VASP at the same structures (root mean square), by 0.2 in a cell four times as large, and by 0.2 with 60% more starts, which moved a mean of six sites by 0.1. Most hardly moved, and a few by 1 eV or more. Those starts moved HSE06's vertical levels by 0.4 eV, and formation energies in both HSE06 and r²SCAN by 0.2, apart from two sites in Si₃N₄. Where we compared them, HSE06's gaps of such cells lay from about 1.5 eV under measured ones (SiO₂ and AlN) to about 1 over (Nb₂O₅), so whether a level near an edge is in a real film's gap isn't settled.", "check_against_measurements": "In HSE06, eleven vertical levels in amorphous oxides were 0.9 eV from measured absorption, photoemission and detrapping energies (root mean square), which misses our bar of 0.6, though an absorption also has the attraction that these leave out. The error in a change was 1.2 eV, against 2.1 for predicting none. HSE06's thermodynamic levels in two silicate glasses failed against redox potentials in melts: under 80% of pairs were in order, and changes were worse than predicting none. A melt compensates each charge and these cells don't, and the errors follow the defect's charge, by about 1 eV for each unit.", "definitions": "A level is the Fermi level at which two relaxed charges are equal in energy, whatever barrier lies between them. A vertical level keeps the atoms of its first charge, and has no attraction between electron and hole. Each method's edges are its own highest filled and lowest empty levels of the same cell with nothing added. They can be tail states, and they and the film's own traps can lie on the miscoordinated atoms that a fast quench leaves. U is the level at which a charge gains an electron less that at which it loses one. It is given only at sites where every carrier is on or beside the defect, so its mean needn't be the difference of the mean levels. A carrier counts as spread if under about half of it lies in a sphere of 15 atoms' volume. So small a cell can't hold a shallow, hydrogen-like state. A state with no unpaired electron is spin-restricted. Each method has its own state of each charge, which is the lowest that it found, except that one with a spread carrier has to be 0.7 eV lower to count, and one with a carrier trapped elsewhere 0.5 eV. Charges that weren't tried can be lower, as the film itself can trap further carriers. A bond is any contact within 0.45 Å of the covalent radii's sum that no third atom bridges at over 80°. Formation energies have the Fermi level at the method's own valence edge, and exchange atoms with O₂ molecules. They leave out what the glass itself gained, where undoing the defect shows a gain. An atom's spin or share is that in its Voronoi cell.", "charges_tried": ["+1", "0", "−1", "−2"], "site": "4 of 6", "place_angstrom": [4.83, 1.78, 4.63], "the_host_cells_atoms_by_number_of_bonds_in_r2scan": {"O": {"3": 7, "4": 48, "5": 8}, "Y": {"5": 6, "6": 29, "7": 7}}, "structure_before_relaxing_made_from_the_r2scan_host": {"lattice_angstrom": [[11.594, -0.158, -0.03], [-0.158, 11.712, -0.091], [-0.03, -0.091, 11.628]], "positions_angstrom": {"O1": [4.39, 6.68, 3.9], "O2": [10.88, 5.79, 2.07], "O3": [1.93, 5.05, 7.48], "O4": [9.68, 0.1, 11.37], "O5": [0.72, 8.98, 9.62], "O6": [5.37, 1.79, 9.56], "O7": [0.29, 10.9, 3.52], "O8": [0.18, 8.76, 1.19], "O9": [7.73, 2.77, 11.01], "O10": [10.01, 2.57, 5.03], "O11": [1.14, 5.57, 4.32], "O12": [6.66, 1.87, 1.87], "O13": [0.48, 2.6, 2.66], "O14": [7.68, 0.02, 6.76], "O15": [8.54, 6.79, 9.41], "O16": [3.58, 3.66, 2.06], "O17": [2.38, 5.71, 10.26], "O18": [1.54, 11.53, 9.18], "O19": [6.56, 8.72, 9.88], "O20": [8.72, 8.84, 0.97], "O21": [1.76, 1.7, 5.58], "O22": [1.97, 10.77, 6.44], "O23": [4.76, 10.24, 6.23], "O24": [10.82, 11.15, 5.95], "O25": [6.28, 10.77, 0.53], "O26": [9.21, 3.2, 2.23], "O27": [9.63, 9.56, 9.36], "O28": [0.84, 0.33, 0.73], "O29": [6.23, 0.5, 4.26], "O30": [7.48, 0.05, 9.66], "O31": [5.68, 4.64, 11.5], "O32": [7.42, 6.74, 3.65], "O33": [5.56, 7.8, 0.81], "O34": [5.82, 6.02, 9.13], "O35": [4.19, 10.88, 9.27], "O36": [10.77, 8.25, 3.87], "O37": [3.43, 8.11, 9.63], "O38": [5.31, 9.52, 3.33], "O39": [3.22, 0.29, 3.03], "O40": [2.27, 8.83, 3.68], "O41": [8.28, 9.53, 3.79], "O42": [7.39, 3.72, 4.83], "O43": [11.19, 6.35, 10.61], "O44": [7.76, 6.03, 6.47], "O45": [10.81, 8.04, 6.69], "O46": [4.17, 4.03, 8.59], "O47": [10.67, 3.0, 10.52], "O48": [2.32, 2.97, 11.19], "O49": [10.62, 0.36, 8.65], "O50": [9.75, 0.49, 2.88], "O51": [7.94, 8.93, 6.53], "O52": [10.19, 5.5, 5.2], "O53": [8.29, 3.45, 8.44], "O54": [8.42, 5.64, 0.22], "O55": [2.51, 6.45, 1.53], "O56": [10.79, 5.18, 8.13], "O57": [5.07, 7.06, 6.66], "O58": [4.27, 4.22, 5.29], "O59": [1.73, 2.42, 8.47], "O60": [4.15, 0.89, 0.37], "O61": [2.11, 7.94, 6.68], "O62": [3.02, 9.3, 0.65], "O63": [4.23, 1.31, 7.05], "Y64": [3.68, 6.21, 8.37], "Y65": [5.33, 0.02, 2.38], "Y66": [9.11, 1.6, 9.6], "Y67": [3.55, 0.23, 5.35], "Y68": [3.92, 8.02, 2.21], "Y69": [0.77, 7.26, 2.89], "Y70": [1.0, 4.16, 9.49], "Y71": [9.22, 10.59, 7.34], "Y72": [4.72, 9.48, 10.86], "Y73": [3.13, 3.23, 6.86], "Y74": [3.54, 4.79, 0.21], "Y75": [6.14, 3.82, 9.36], "Y76": [6.92, 7.51, 7.88], "Y77": [3.85, 8.34, 5.41], "Y78": [7.03, 8.42, 2.4], "Y79": [6.1, 5.54, 5.08], "Y80": [0.47, 6.19, 6.41], "Y81": [2.49, 9.68, 8.36], "Y82": [11.37, 10.82, 10.29], "Y83": [10.52, 1.73, 1.11], "Y84": [9.99, 10.01, 2.58], "Y85": [6.73, 6.69, 10.93], "Y86": [9.45, 4.77, 9.9], "Y87": [1.67, 7.62, 11.09], "Y88": [0.85, 0.73, 7.45], "Y89": [3.23, 1.34, 9.87], "Y90": [10.04, 7.06, 0.66], "Y91": [11.47, 1.03, 4.34], "Y92": [8.06, 10.09, 10.83], "Y93": [10.78, 4.19, 3.5], "Y94": [8.01, 1.88, 3.8], "Y95": [0.48, 9.55, 5.36], "Y96": [1.67, 10.49, 1.93], "Y97": [2.44, 1.93, 1.51], "Y98": [6.29, 1.05, 11.37], "Y99": [8.94, 4.13, 6.38], "Y100": [6.71, 10.37, 5.14], "Y101": [7.39, 3.91, 1.21], "Y102": [3.11, 4.91, 3.69], "Y103": [10.52, 7.62, 8.84], "Y104": [9.03, 7.47, 5.1], "Y105": [5.82, 0.15, 8.03], "O106": [4.83, 1.78, 4.63]}}, "gap_in_hse06_ev": 5.15, "gap_in_r2scan_ev": 4.18, "levels": [{"charges": "+1/0", "above_valence_edge_in_hse06_ev": 1.51, "below_conduction_edge_in_hse06_ev": 3.64, "above_valence_edge_in_r2scan_ev": 0.64}, {"charges": "0/−1", "above_valence_edge_in_hse06_ev": 2.21, "below_conduction_edge_in_hse06_ev": 2.94, "above_valence_edge_in_r2scan_ev": 1.09}, {"charges": "−1/−2", "above_valence_edge_in_hse06_ev": 1.29, "below_conduction_edge_in_hse06_ev": 3.86, "above_valence_edge_in_r2scan_ev": 0.59}, {"charges": "0/−2", "above_valence_edge_in_hse06_ev": 1.75, "below_conduction_edge_in_hse06_ev": 3.4, "above_valence_edge_in_r2scan_ev": 0.84}], "vertical_levels": [{"from_charge": "+1", "to_charge": "0", "above_valence_edge_in_hse06_ev": 3.42, "below_conduction_edge_in_hse06_ev": 1.73}, {"from_charge": "0", "to_charge": "+1", "above_valence_edge_in_hse06_ev": -0.12, "below_conduction_edge_in_hse06_ev": 5.27, "notes_on_hse06": ["Here it lies within the valence band."]}, {"from_charge": "−1", "to_charge": "−2", "above_valence_edge_in_hse06_ev": 3.32, "below_conduction_edge_in_hse06_ev": 1.83}, {"from_charge": "−2", "to_charge": "−1", "above_valence_edge_in_hse06_ev": 0.02, "below_conduction_edge_in_hse06_ev": 5.13}], "u_by_charge_in_hse06_ev": {"0": 0.7, "−1": -0.92}, "states_in_hse06": [{"charge": "+1", "unpaired_electrons": 1, "carriers": "on or beside the defect", "lowest_of_the_charges_tried_at_fermi_levels": "below 1.51 eV", "formation_energy_in_hse06_ev": -1.57, "formation_energy_in_r2scan_ev": -0.83, "correction_included_in_hse06_ev": 0.12, "bonds_of_the_added_O": "O at 1.31, Y at 2.60, Y at 2.79 Å", "O_atoms_that_moved_over_1.2_angstrom_and_may_have_moved_the_defect": 2, "new_bonds_between_anions": ["O32–O106 at 1.31 Å"], "atoms_with_most_spin": [{"atom": "O106", "spin": 0.57}, {"atom": "O32", "spin": 0.4, "from_the_added_atom_angstrom": 1.3, "bonds": "O at 1.31, Y at 2.55, Y at 2.58 Å"}], "other_minima": [{"uncorrected_energy_over_this_in_hse06_ev": 0.15, "unpaired_electrons": 1}], "unpaired_electrons_tried_in_either_method": [1, 3], "starts": {"HSE06": 2, "r²SCAN": 26}, "largest_force_ev_per_angstrom": 0.049, "relaxed_positions_of_atoms_that_moved_over_0.15_angstrom": {"O3": [2.04, 4.96, 7.5], "O6": [5.2, 1.96, 9.52], "O20": [8.84, 9.02, 0.86], "O29": [6.45, 0.43, 4.14], "O32": [7.71, 6.8, 3.1], "O42": [7.3, 3.56, 5.04], "O46": [4.91, 4.33, 7.5], "O56": [10.93, 5.23, 8.19], "O58": [4.08, 3.86, 4.95], "O59": [1.9, 2.38, 8.48], "O61": [2.21, 7.82, 6.83], "O63": [4.27, 1.25, 6.9], "Y75": [6.2, 3.88, 9.2], "Y78": [6.98, 9.0, 2.04], "Y79": [5.77, 5.14, 5.51], "Y89": [3.17, 1.21, 9.98], "Y102": [3.04, 4.93, 3.55], "O106": [7.01, 5.69, 3.07]}}, {"charge": "0", "unpaired_electrons": 0, "carriers": "on or beside the defect", "lowest_of_the_charges_tried_at_fermi_levels": "above 1.51 eV and below 1.75 eV", "formation_energy_in_hse06_ev": -0.06, "formation_energy_in_r2scan_ev": -0.19, "bonds_of_the_added_O": "O at 1.46, Y at 2.36, Y at 2.39, Y at 2.41 Å", "O_atoms_that_moved_over_1.2_angstrom_and_may_have_moved_the_defect": 1, "new_bonds_between_anions": ["O42–O106 at 1.46 Å"], "other_minima": [{"uncorrected_energy_over_this_in_hse06_ev": 0.06, "unpaired_electrons": 0}, {"uncorrected_energy_over_this_in_hse06_ev": 0.16, "unpaired_electrons": 0}], "unpaired_electrons_tried_in_either_method": [0, 2], "starts": {"HSE06": 4, "r²SCAN": 37}, "largest_force_ev_per_angstrom": 0.027, "relaxed_positions_of_atoms_that_moved_over_0.15_angstrom": {"O12": [6.72, 1.76, 1.75], "O29": [6.37, 0.48, 4.16], "O32": [7.4, 6.9, 3.74], "O63": [4.3, 1.33, 6.89], "Y99": [9.07, 4.23, 6.47], "O106": [6.84, 3.94, 3.59]}}, {"charge": "−1", "unpaired_electrons": 1, "carriers": "on or beside the defect", "formation_energy_in_hse06_ev": 2.15, "formation_energy_in_r2scan_ev": 0.9, "correction_included_in_hse06_ev": 0.03, "bonds_of_the_added_O": "Y at 2.30, Y at 2.31, Y at 2.35 Å", "O_atoms_that_moved_over_1.2_angstrom_and_may_have_moved_the_defect": 2, "atoms_with_most_spin": [{"atom": "O106", "spin": 0.63}, {"atom": "O31", "spin": 0.33, "from_the_added_atom_angstrom": 2.2, "bonds": "Y at 2.29, Y at 2.29, Y at 2.35, Y at 2.44 Å"}], "other_minima": [{"uncorrected_energy_over_this_in_hse06_ev": 0.05, "unpaired_electrons": 1}], "unpaired_electrons_tried_in_either_method": [1], "starts": {"HSE06": 2, "r²SCAN": 34}, "largest_force_ev_per_angstrom": 0.018, "relaxed_positions_of_atoms_that_moved_over_0.15_angstrom": {"O6": [5.29, 1.93, 9.33], "O9": [8.27, 2.47, 11.51], "O12": [6.54, 1.99, 1.98], "O13": [0.2, 2.51, 2.56], "O16": [3.31, 3.63, 1.95], "O17": [2.53, 5.65, 10.2], "O25": [6.25, 11.06, 0.4], "O26": [8.97, 3.29, 2.57], "O28": [1.05, 0.16, 0.57], "O29": [6.08, 0.42, 4.23], "O30": [7.52, 0.21, 9.61], "O31": [5.72, 3.75, 11.21], "O32": [7.41, 6.56, 3.9], "O33": [5.62, 8.15, 0.84], "O34": [5.71, 6.06, 9.4], "O38": [5.3, 9.3, 3.51], "O41": [8.22, 9.38, 3.86], "O42": [7.3, 3.59, 5.27], "O44": [7.77, 5.99, 6.69], "O46": [4.8, 4.48, 7.47], "O47": [10.83, 3.11, 10.3], "O50": [9.5, 0.45, 2.99], "O53": [8.32, 3.47, 8.62], "O57": [5.15, 7.2, 6.71], "O58": [4.22, 4.0, 4.89], "O59": [1.96, 2.4, 8.37], "O61": [2.29, 7.81, 6.81], "O63": [4.31, 1.33, 6.82], "Y64": [3.68, 6.33, 8.26], "Y65": [5.28, 0.22, 2.24], "Y66": [9.25, 1.65, 9.7], "Y73": [3.22, 3.22, 6.64], "Y74": [3.7, 4.69, 0.17], "Y75": [6.15, 3.93, 8.97], "Y78": [7.0, 8.17, 2.6], "Y79": [5.94, 5.38, 5.38], "Y83": [9.99, 1.75, 1.28], "Y85": [6.76, 6.82, 11.06], "Y94": [7.81, 1.92, 4.02], "Y97": [2.24, 1.91, 1.39], "Y98": [6.27, 1.37, 11.27], "Y102": [3.08, 4.98, 3.51], "O106": [5.66, 5.56, 0.99]}}, {"charge": "−2", "unpaired_electrons": 0, "lowest_of_the_charges_tried_at_fermi_levels": "above 1.75 eV", "formation_energy_in_hse06_ev": 3.44, "formation_energy_in_r2scan_ev": 1.49, "correction_included_in_hse06_ev": 0.19, "bonds_of_the_added_O": "Y at 2.34, Y at 2.37, Y at 2.41, Y at 2.43 Å", "O_atoms_that_moved_over_1.2_angstrom_and_may_have_moved_the_defect": 2, "unpaired_electrons_tried_in_either_method": [0], "starts": {"HSE06": 2, "r²SCAN": 17}, "largest_force_ev_per_angstrom": 0.009, "relaxed_positions_of_atoms_that_moved_over_0.15_angstrom": {"O1": [4.26, 6.56, 4.02], "O6": [5.28, 1.92, 9.25], "O9": [8.27, 2.55, 11.49], "O12": [6.49, 2.09, 1.97], "O13": [0.16, 2.53, 2.52], "O14": [7.64, 0.04, 6.61], "O16": [3.38, 3.53, 1.92], "O17": [2.58, 5.64, 10.22], "O25": [6.29, 11.18, 0.35], "O26": [8.89, 3.36, 2.56], "O28": [1.13, 0.04, 0.56], "O29": [6.12, 0.37, 4.16], "O30": [7.55, 0.23, 9.56], "O31": [5.75, 3.71, 11.16], "O32": [7.43, 6.53, 3.92], "O33": [5.8, 8.43, 0.77], "O34": [5.69, 6.08, 9.41], "O38": [5.36, 9.07, 3.55], "O41": [8.25, 9.37, 3.85], "O42": [7.27, 3.57, 5.32], "O44": [7.76, 5.99, 6.71], "O46": [4.79, 4.49, 7.46], "O47": [10.84, 3.13, 10.33], "O48": [2.34, 2.92, 11.04], "O50": [9.48, 0.48, 2.99], "O53": [8.32, 3.48, 8.63], "O57": [5.14, 7.21, 6.72], "O58": [4.22, 3.91, 4.88], "O59": [1.94, 2.4, 8.36], "O61": [2.28, 7.8, 6.84], "O62": [3.11, 9.14, 0.71], "O63": [4.29, 1.31, 6.77], "Y64": [3.67, 6.35, 8.26], "Y65": [5.29, 0.3, 2.17], "Y66": [9.27, 1.66, 9.7], "Y67": [3.52, 0.17, 5.21], "Y68": [4.19, 7.68, 2.05], "Y71": [9.15, 10.72, 7.37], "Y72": [4.73, 9.65, 10.88], "Y73": [3.22, 3.21, 6.65], "Y74": [3.81, 4.67, 0.18], "Y75": [6.14, 3.94, 8.96], "Y78": [7.1, 8.12, 2.57], "Y79": [5.91, 5.36, 5.39], "Y83": [9.9, 1.83, 1.28], "Y85": [6.71, 6.87, 11.08], "Y92": [8.01, 10.24, 10.86], "Y94": [7.79, 1.95, 4.02], "Y96": [1.73, 10.34, 1.95], "Y97": [2.21, 1.87, 1.33], "Y98": [6.28, 1.45, 11.2], "Y99": [8.99, 4.15, 6.53], "Y101": [7.17, 4.13, 1.3], "Y102": [3.04, 4.86, 3.5], "Y105": [5.8, 0.21, 7.89], "O106": [5.51, 5.88, 1.25]}}]}